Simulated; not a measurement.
{"reaction": "[TiF(OH)₃(H₂O)₂] + e⁻ ⇌ [TiF(OH)₃(H₂O)₂]⁻", "what": "Reduction of Ti(IV) with 1 × fluoride, at a net charge of 0, to Ti(III), with no proton", "ligand": {"name": "fluoride", "as_a_neutral_molecule": "HF", "SMILES_without_its_movable_protons,_and_with_its_donors_numbered": "[F-:1]"}, "about": "An equilibrium in water at 25 °C and infinite dilution, of the sort that decides what wet etches, cleans and polishes dissolve and keep in solution. A complex here has one central atom, and is given in its lowest form found, with whatever number of bound waters that has. Ions and ligands are crossed to fill series, so many of these species would really precipitate, polymerise or react further, or form too slowly to be seen, and none of that is considered.", "series": ["Reduction of M(IV) with 1 × fluoride, at a net charge of 0, to M(III), with no proton", "Reduction of Ti(IV) with 1 × L, at a net charge of 0, to Ti(III), with no proton", "Reduction of Ti(IV) with n × fluoride, at a net charge of 0, to Ti(III), with no proton", "Reduction of Ti(IV) with 1 × fluoride, at a net charge of q, to Ti(III), with no proton"], "method": {"solvent": "There are two models of the water, both inside a continuum. The fuller one gives each solute 12 explicit outer waters, beyond any that are bound to its centre. The other has no outer waters. The continuum has no hydrogen bonds, and hydrates small or highly charged ions too weakly, so without outer waters a reaction that neutralises charge is often too favourable by many powers of ten.", "structures": "The learned potential OrbMol-v2, with a cheap continuum and corrections from DFT, searched the number of bound waters, the donors, the protons' places, the shape and the conformation. The lowest forms were then relaxed in B3LYP-D4 by PySCF, in C-PCM water with SMD's radii, with def2-SVP on H to F, def2-TZVP on heavier atoms (less the main groups' f functions), and diffuse functions on N, chalcogens and halogens. They were ranked by their free energy in ωB97M-V, the main method, less 8 kJ/mol for each bound water, which is our estimate of its gain from outer waters. The lowest was given outer waters, as were any close second and any likely form with one or two more bound waters, which may last only among outer ones. The lowest of those was then taken, by that method and the potential's vibrations, or by DFT's own where those were in doubt. It's used in every method. The model with no outer waters uses the form from which that cluster was begun, which needn't be its own lowest. Except under its clusters, a species is described below as it is with no outer waters.", "outer_waters": "The learned potential searched about 250 arrangements of the outer waters on that form, and B3LYP-D4 relaxed the whole of the likeliest cluster in which the solute keeps its protons and ligands. Its vibrations are from one-sided differences of DFT's forces, less the potential's estimate of their anharmonic error. A solute X has the chemical potential of X(H₂O)₁₂, less that of (H₂O)₁₂ at a twelfth of the liquid's concentration. One minimum so stands for the liquid's many arrangements. Bound waters may come off as it relaxes, which leaves more than 12 outer ones, and those further ones are subtracted at water's own chemical potential. The solute's conformation isn't searched again among the waters, so it may keep an inner hydrogen bond that they would really open. A free ligand, or an ion with only water's ligands, usually has the mean of two or three independent searches. Any CCSD(T) value with outer waters is ωB97M-V's, plus what CCSD(T) changes in the reaction without them, in which each proton is for this counted as H₃O⁺ less H₂O. There is none if a species has another form among the waters.", "free_energies": "All methods share the terms for nuclear motion: a rigid rotor with B3LYP-D4's unscaled harmonic vibrations, from differences of its forces, with Grimme's free-rotor entropy for modes under about 100 cm⁻¹. Small imaginary wavenumbers, which waters' nearly free turns often give, count as real. The terms include the spin's multiplicity and the symmetry number, which for a complex and its clusters is that of its donors on the nearest ideal polyhedron, halved if it's chiral and its ligand isn't. A linear complex has the whole molecule's, if that is larger. Other forms, conformers and orbital degeneracy aren't counted. Solutes are at 1 mol/L, and water is the pure liquid.", "stand_ins": "So it searched again, with a closed-shell element standing in for the centre, for the outer waters of [TiF(OH)₃(H₂O)₂], and for the forms and outer waters of [TiF(OH)₃(H₂O)₂]⁻. DFT relaxed both results with the real element, and the second was taken if it was clearly lower or a new form.", "energies": "Final energies are single points by PySCF, in the def2-TZVPD basis with density fitting, in SMD's continuum of water at 25 °C, with SMD18's radii for Br and I and at least 2 Å for each metal. Elements past Kr have def2's scalar-relativistic core potentials, and there is no other relativity, no spin–orbit coupling and no counterpoise correction. The second continuum is C-PCM, with 1.2 times the van der Waals radii (1.32 Å for H, and at least 2.4 Å for metals) and no surface tensions. The values in a vacuum are on the same structures. There most ions with two or more negative charges don't bind their last electrons, which only the basis holds in. Open shells are unrestricted. Several fillings of the centre's open shell were tried where its levels lie close.", "water": "With outer waters, a water molecule's chemical potential is the step from (H₂O)₁₂ to (H₂O)₁₃, by the means of about 16 searches of each. Without them, it's that of one molecule in the continuum, at 55.34 mol/L.", "protons": "With outer waters, the proton's chemical potential is calculated, as the step from (H₂O)₁₂ to H⁺(H₂O)₁₂. Without them it isn't calculated: its hydration free energy is −1112.5 kJ/mol, which Tissandier and colleagues derived from measurements (as given by Kelly, Cramer and Truhlar, J. Phys. Chem. B 111, 408).", "electrons": "The electron is at the standard hydrogen electrode, with H₂ gas at 1 bar calculated in the same method.", "properties": "Charges, spins and Wiberg's bond orders are of ωB97M-V's orbitals in SMD, in intrinsic atomic orbitals that are built on the free atoms' Hartree–Fock orbitals. The frontier levels are that calculation's too, where the lowest empty one is often a diffuse state, and the dipole is about the centre of mass.", "tests": "Of 464 species that were searched again with twice the starts, 13 came out over 14 kJ/mol lower with outer waters, which is 2.5 powers of ten in a constant, and 13 as much higher. The largest fall was 25 kJ/mol. Of 925 searches of outer waters on ions that had several, 1 ended over 25 kJ/mol above their middle one, or the lower of two. Such a stray is left out, but wouldn't be noticed in a complex with a ligand, which nearly always has only one. In 189 reactions with no outer waters, ωB97M-V/def2-QZVPPD was 2.9 kJ/mol from the main method on average (4.2% of their free energies' mean size). In 189 reactions with no outer waters, ωB97M-V by Psi4 was 0.9 kJ/mol from the main method on average (1.3% of their free energies' mean size).", "runs": "The runs below include those on rival forms, whose warnings needn't apply to the forms that are used."}, "results": [{"model": "with 12 outer waters", "equation": "[TiF(OH)₃(H₂O)₂] + e⁻ ⇌ [TiF(OH)₃(H₂O)₂]⁻", "known_error": "Against 76 potentials that were measured, or follow from measured constants, ωB97M-V's values with 12 outer waters were 0.20 V off on average (34% of their mean size), with a mean error of +0.12. The other methods' average misses were: PBE0-D3(BJ) 0.19, r²SCAN-D4 0.31, CCSD(T) 0.08 (on 12). Between like-charged cases that differ only in the ion or the ligand, the 104 changes were off by 35% of their measured mean size, and 96% of the 83 of 0.2 V or more had the right sign. Within one oxidation state, the 46 changes were off by 14% of their measured mean size, and 100% of the 35 of 0.2 V or more had the right sign. The check of ωB97M-V, whose marks were 0.3 V, 50% and 85%, was passed. For the 5 with this case's charges, the mean error was +0.05, with a standard deviation of 0.33. Too few have this ion or this ligand to give an error for those.", "scatter": "Independent searches of one solute's outer waters scatter by about 6 kJ/mol, which here is a standard deviation of about 0.08 in the value.", "standard potential against the hydrogen electrode, in V": {"ωB97M-V": -0.63, "PBE0-D3(BJ)": -0.73, "r²SCAN-D4": -1.22}, "agreement": "The 3 methods agree in sign, and span 0.59, or 94% of ωB97M-V's value. They share the structures and the model of the water, whose errors aren't in that spread."}, {"model": "with no outer waters", "equation": "[TiF(OH)₃(H₂O)₂] + e⁻ ⇌ [TiF(OH)₃(H₂O)₂]⁻", "known_error": "Against 76 potentials that were measured, or follow from measured constants, ωB97M-V's values with no outer waters were 0.47 V off on average (83% of their mean size), with a mean error of +0.43. The other methods' average misses were: PBE0-D3(BJ) 0.36, r²SCAN-D4 0.27, LC-ωPBE-D3(BJ) 0.44, CCSD(T) 0.29 (on 12). Between like-charged cases that differ only in the ion or the ligand, the 104 changes were off by 29% of their measured mean size, and 99% of the 83 of 0.2 V or more had the right sign. Within one oxidation state, the 46 changes were off by 18% of their measured mean size, and 100% of the 35 of 0.2 V or more had the right sign. The check of ωB97M-V, whose marks were 0.3 V, 50% and 85%, was missed. For the 5 with this case's charges, the mean error was +0.32, with a standard deviation of 0.23. Too few have this ion or this ligand to give an error for those.", "standard potential against the hydrogen electrode, in V": {"ωB97M-V": -0.85, "PBE0-D3(BJ)": -1.17, "r²SCAN-D4": -1.6, "LC-ωPBE-D3(BJ)": -0.93}, "agreement": "The 4 methods agree in sign, and span 0.75, or 88% of ωB97M-V's value. They share the structures and the model of the water, whose errors aren't in that spread.", "in_another_continuum": {"ωB97M-V in C-PCM": -1.03}}], "free_energy's_parts_kJ_per_mol, with H₂ as the reductant": {"ωB97M-V energy in a vacuum": 1478.1, "ωB97M-V SMD solvation": -258.8, "the protons' cited hydration": -1112.5, "B3LYP-D4 nuclear motion, with spin and symmetry": -25.2, "total with no outer waters": 81.6, "ωB97M-V change to the model with outer waters": -20.9, "total with 12 outer waters": 60.8}, "second_search": {"about": "The species were searched again, with twice the starts and other random numbers, and their outer waters once more. The record's other values are the first search's.", "equation": "[TiF(OH)₃(H₂O)₂] + e⁻ ⇌ [TiF(OH)₃(H₂O)₂]⁻", "ωB97M-V's standard potential against the hydrogen electrode, in V": {"with 12 outer waters": -0.52, "with no outer waters": -0.87}, "ωB97M-V_free_energy_above_the_first_search's_form_with_no_outer_waters_kJ_per_mol": {"[TiF(OH)₃(H₂O)₂]": -1.5, "[TiF(OH)₃(H₂O)₂]⁻": 0.5}}, "species": [{"species": "[TiF(OH)₃(H₂O)₂]", "spin": "singlet", "coordination_number": 6, "shape": "distorted octahedral", "opposite_each_other": ["F and OH", "H₂O and OH", "H₂O and OH"], "bonds_to_the_centre": [{"donor": "F", "B3LYP-D4_lengths_Å": [1.873], "ωB97M-V_bond_orders": [0.64]}, {"donor": "OH", "B3LYP-D4_lengths_Å": [1.831, 1.835, 1.875], "ωB97M-V_bond_orders": [0.99, 0.97, 0.83]}, {"donor": "H₂O", "B3LYP-D4_lengths_Å": [2.28, 2.376], "ωB97M-V_bond_orders": [0.24, 0.19]}], "ωB97M-V_charges_e": {"Ti": 1.53, "F": -0.58, "H₂O, on average": 0.13, "OH, on average": -0.4}, "most_positive_proton": {"on": "O", "ωB97M-V_charge_e": 0.431, "B3LYP-D4_bond_length_Å": 0.971}, "ωB97M-V_levels_eV": {"highest filled": -11.043, "lowest empty": 0.567}, "ωB97M-V_dipole_D": 9.76, "ωB97M-V_SMD_solvation_energy_kJ_per_mol": -130.2, "B3LYP-D4_zero_point_energy_kJ_per_mol": 231.0, "symmetry_number": 1, "searched": {"relaxations by the learned potential": 264, "constitutions ranked by DFT": 16, "forms that DFT began to relax": 8}, "other_forms": [{"form": "[TiF(OH)₃(H₂O)]", "spin": "singlet", "shape": "trigonal bipyramidal", "donors": {"F": 1, "OH": 3, "H₂O": 1}, "free_energy_above_it_with_no_outer_waters_kJ_per_mol": {"ωB97M-V": -4.7, "PBE0-D3(BJ)": -9.8, "r²SCAN-D4": -3.2, "LC-ωPBE-D3(BJ)": -10.2}}, {"form": "[TiF(OH)₃]", "spin": "singlet", "shape": "tetrahedral", "donors": {"F": 1, "OH": 3}, "free_energy_above_it_with_no_outer_waters_kJ_per_mol": {"ωB97M-V": -4.5, "PBE0-D3(BJ)": -14.3, "r²SCAN-D4": -0.4, "LC-ωPBE-D3(BJ)": -15.6}}], "B3LYP-D4_harmonic_wavenumbers_cm⁻¹": "93 100 111 121 134 150 168 181 196 207 221 230 243 253 273 284 356 394 489 513 527 555 568 582 640 668 686 1561 1563 3754 3758 3783 3789 3798 3833 3837", "B3LYP-D4_atoms_Å": "Ti 0.000 0.000 0.000; F -0.182 1.436 -1.188; O -1.101 -0.974 -1.743; O -1.542 0.343 0.926; O 1.219 0.700 1.178; O 1.868 -0.320 -1.434; O 0.251 -1.826 0.341; H 0.799 -2.061 1.106; H 2.172 0.644 0.999; H -1.924 -0.308 1.536; H 1.791 0.156 -2.276; H 2.004 -1.250 -1.675; H -0.840 -1.890 -1.927; H -1.031 -0.501 -2.588", "forms_compared_with_outer_waters": {"about": "Each is from its own search, and as DFT left it. Their free energies are by ωB97M-V and the learned potential's vibrations, and are unsure by about 10 kJ/mol. ", "forms": [{"form": "[TiF(OH)₃(H₂O)₂]", "spin": "singlet", "shape": "octahedral", "donors": {"F": 1, "H₂O": 2, "OH": 3}, "free_energy_kJ_per_mol": 0}, {"form": "[TiF(OH)₃(H₂O)]", "spin": "singlet", "shape": "trigonal bipyramidal", "donors": {"F": 1, "OH": 3, "H₂O": 1}, "free_energy_kJ_per_mol": 1}]}, "its_clusters_with_outer_waters": [{"hydrogen_bonds_given_to_the_outer_waters": 7, "hydrogen_bonds_taken_from_them": 6, "ωB97M-V_charge_on_them_e": 0.08, "B3LYP-D4_bonds_to_the_centre_Å": {"F": [1.89], "OH": [1.797, 1.816, 1.931], "H₂O": [2.343, 2.359]}, "ωB97M-V_chemical_potential_less_that_with_no_outer_waters_kJ_per_mol": 6.7}], "the_first_cluster's_B3LYP-D4_atoms_Å": "Ti 0.000 0.000 0.000; F 0.158 1.836 -0.421; O -1.765 0.284 -1.539; O -1.210 0.073 1.327; O 1.558 -0.105 0.926; O 1.244 -0.114 -1.983; O -0.278 -1.880 -0.346; H 0.235 -2.294 -1.060; H 2.365 0.488 0.879; H -2.191 -0.103 1.265; H 0.717 0.152 -2.773; H 1.579 -1.035 -2.144; H -2.275 -0.554 -1.591; H -1.434 0.481 -2.449; O -0.456 0.981 -3.800; H -0.658 0.935 -4.746; H -0.271 1.934 -3.574; O 3.848 1.237 0.760; H 4.427 0.460 0.944; H 3.860 1.342 -0.220; O 0.566 -3.612 1.619; H 0.178 -2.995 0.949; H 0.258 -4.492 1.357; O 2.919 -2.454 0.589; H 2.428 -1.600 0.696; H 2.320 -3.090 1.036; O -3.849 -0.417 1.028; H -4.017 0.399 0.504; H -3.702 -1.113 0.352; O 2.078 -2.667 -2.006; H 2.725 -3.014 -2.638; H 2.516 -2.683 -1.116; O 5.224 -1.123 1.362; H 5.957 -1.362 0.776; H 4.491 -1.737 1.122; O -2.883 -2.169 -0.921; H -1.922 -2.259 -0.681; H -3.116 -2.952 -1.441; O -3.775 1.901 -0.533; H -4.446 2.037 -1.218; H -3.033 1.440 -0.989; O 0.090 3.353 -2.689; H 1.035 3.580 -2.867; H 0.109 2.889 -1.825; O 3.515 1.424 -1.989; H 4.179 0.938 -2.502; H 2.700 0.861 -2.015; O 2.787 3.834 -3.099; H 3.022 3.828 -4.039; H 3.116 2.971 -2.746"}, {"species": "[TiF(OH)₃(H₂O)₂]⁻", "spin": "doublet", "spins_tried": ["doublet"], "ωB97M-V_⟨S²⟩": 0.752, "coordination_number": 6, "shape": "distorted octahedral", "opposite_each_other": ["F and OH", "H₂O and OH", "H₂O and OH"], "bonds_to_the_centre": [{"donor": "F", "B3LYP-D4_lengths_Å": [1.931], "ωB97M-V_bond_orders": [0.54]}, {"donor": "OH", "B3LYP-D4_lengths_Å": [1.965, 1.983, 1.983], "ωB97M-V_bond_orders": [0.63, 0.64, 0.63]}, {"donor": "H₂O", "B3LYP-D4_lengths_Å": [2.372, 2.375], "ωB97M-V_bond_orders": [0.18, 0.18]}], "ωB97M-V_charges_e": {"Ti": 1.33, "F": -0.67, "H₂O, on average": 0.1, "OH, on average": -0.62}, "ωB97M-V_spin_on_the_centre": 0.97, "most_positive_proton": {"on": "O", "ωB97M-V_charge_e": 0.422, "B3LYP-D4_bond_length_Å": 0.97}, "ωB97M-V_levels_eV": {"highest filled": -6.832, "lowest empty": 0.672}, "ωB97M-V_dipole_D": 11.34, "ωB97M-V_SMD_solvation_energy_kJ_per_mol": -388.9, "B3LYP-D4_zero_point_energy_kJ_per_mol": 227.0, "symmetry_number": 1, "searched": {"relaxations by the learned potential": 264, "constitutions ranked by DFT": 9, "forms that DFT began to relax": 12}, "other_forms": [{"form": "[TiF(OH)₃(H₂O)]⁻", "spin": "doublet", "shape": "trigonal bipyramidal", "donors": {"F": 1, "OH": 3, "H₂O": 1}, "free_energy_above_it_with_no_outer_waters_kJ_per_mol": {"ωB97M-V": 0.7, "PBE0-D3(BJ)": -4.6, "r²SCAN-D4": 1.5, "LC-ωPBE-D3(BJ)": -4.0}}, {"form": "[TiF(OH)₃]⁻", "spin": "doublet", "shape": "tetrahedral", "donors": {"F": 1, "OH": 3}, "free_energy_above_it_with_no_outer_waters_kJ_per_mol": {"ωB97M-V": 6.5, "PBE0-D3(BJ)": -7.4, "r²SCAN-D4": 4.4, "LC-ωPBE-D3(BJ)": -4.6}}], "B3LYP-D4_harmonic_wavenumbers_cm⁻¹": "14i 76 92 119 130 142 156 165 180 195 203 209 214 276 313 342 347 362 451 461 471 474 491 525 548 630 642 1563 1565 3763 3764 3787 3790 3813 3842 3842", "B3LYP-D4_atoms_Å": "Ti 0.000 0.000 0.000; F -1.870 -0.006 0.479; O -0.916 -1.449 -1.643; O 1.658 -0.909 -0.535; O -0.033 -1.746 1.606; O -0.021 1.495 -1.302; O 0.684 1.167 1.450; H 0.798 2.094 1.195; H 2.422 -0.336 -0.691; H -0.904 -2.168 1.668; H -0.291 1.250 -2.199; H -0.360 -2.218 -1.845; H 0.580 -2.464 1.383; H -1.761 -1.818 -1.341", "its_clusters_with_outer_waters": [{"hydrogen_bonds_given_to_the_outer_waters": 7, "hydrogen_bonds_taken_from_them": 8, "ωB97M-V_charge_on_them_e": -0.3, "B3LYP-D4_bonds_to_the_centre_Å": {"F": [1.904], "OH": [1.993, 2.01, 2.024], "H₂O": [2.336, 2.359]}, "ωB97M-V_chemical_potential_less_that_with_no_outer_waters_kJ_per_mol": -21.2}], "the_first_cluster's_B3LYP-D4_atoms_Å": "Ti 0.000 0.000 0.000; F -1.869 0.029 0.361; O -0.744 -1.503 -1.658; O 1.847 -0.632 -0.398; O 0.072 -1.868 1.400; O 0.070 1.516 -1.319; O 0.442 1.256 1.524; H 0.343 2.192 1.282; H 2.323 -0.104 -1.062; H -0.808 -2.279 1.591; H -0.379 1.328 -2.162; H -0.138 -2.240 -1.919; H 0.622 -2.552 0.951; H -1.568 -1.954 -1.339; O 2.633 1.685 -2.095; H 1.666 1.677 -1.840; H 2.637 1.603 -3.060; O 1.841 -1.554 3.515; H 2.336 -0.814 3.083; H 1.130 -1.730 2.856; O -0.034 3.823 -0.040; H -0.012 2.996 -0.607; H 0.800 4.277 -0.227; O 0.807 -3.689 -2.258; H 1.368 -3.682 -1.447; H 1.427 -3.577 -2.994; O -2.411 -2.788 1.995; H -2.628 -2.049 2.628; H -2.471 -3.608 2.506; O -2.976 -2.763 -0.714; H -3.040 -3.684 -1.010; H -2.843 -2.815 0.261; O -1.300 0.310 -3.647; H -0.689 0.166 -4.385; H -1.109 -0.422 -3.012; O 2.952 0.445 1.960; H 2.875 -0.072 1.127; H 2.071 0.910 1.924; O -0.375 0.493 3.910; H 0.295 -0.187 4.105; H -0.095 0.837 3.004; O 3.440 -3.578 2.490; H 4.361 -3.279 2.521; H 2.925 -2.867 2.948; O 2.098 -3.193 0.076; H 2.674 -3.375 0.853; H 2.179 -2.215 -0.129; O -2.807 -0.667 3.601; H -1.911 -0.251 3.739; H -3.139 -0.857 4.491"}], "run_times": ["a search by a learned potential (OrbMol-v2, with a cheap continuum), with single points by B3LYP-D4 in C-PCM water in PySCF, 2 runs (3 to 14 atoms): 18 to 167 s each on 8 vCPUs (AMD EPYC).", "relaxation of the likeliest forms by B3LYP-D4 in C-PCM water, in PySCF, 7 runs (14 to 17 atoms): 86 to 815 s each on 8 vCPUs (AMD EPYC, Intel Xeon).", "a search by a learned potential (OrbMol-v2, with a cheap continuum), with single points and forces by B3LYP-D4 in C-PCM water in PySCF, 2 runs (14 to 17 atoms): 189 to 197 s each on 8 vCPUs (AMD EPYC).", "relaxation of the likeliest forms by B3LYP-D4 in C-PCM water, in PySCF (3 atoms): 17 s on 4 vCPUs (AMD EPYC).", "vibrations by B3LYP-D4 in C-PCM water, in PySCF, 10 runs (2 to 11 atoms): 5 to 353 s each on 4 vCPUs (AMD EPYC, Intel Xeon).", "def2-TZVPD single points in PySCF, in four functionals in SMD water, and in ωB97M-V also in C-PCM and a vacuum, 23 runs (2 to 14 atoms): 5 to 502 s each on 4 vCPUs (AMD EPYC, Intel Xeon).", "vibrations by B3LYP-D4 in C-PCM water, in PySCF, 4 runs (14 atoms): 200 to 217 s each on 16 vCPUs (AMD EPYC, Intel Xeon).", "a search for forms with more bound waters by a learned potential (OrbMol-v2, with a cheap continuum), with single points by B3LYP-D4 in C-PCM water in PySCF, 2 runs (17 atoms): 42 to 58 s each on 8 vCPUs (AMD EPYC).", "a search of outer waters by a learned potential (OrbMol-v2, with a cheap continuum), 7 runs (47 to 50 atoms): 472 to 804 s each on 32 vCPUs (AMD EPYC, Intel Xeon).", "relaxation with outer waters by B3LYP-D4 in C-PCM water, in PySCF, 14 runs (47 to 50 atoms): 488 to 1,746 s each on 16 vCPUs (AMD EPYC, Intel Xeon).", "a search of outer waters by a learned potential (OrbMol-v2, with a cheap continuum), with a closed-shell stand-in for the centre, 7 runs (47 to 50 atoms): 584 to 1,442 s each on 32 vCPUs (AMD EPYC, Intel Xeon).", "def2-TZVPD single points in PySCF, in three functionals in SMD water, 7 runs (47 to 50 atoms): 773 to 1,848 s each on 16 vCPUs (AMD EPYC, Intel Xeon).", "vibrations with outer waters by B3LYP-D4 in C-PCM water, in PySCF, 10 runs (50 atoms): 1,328 to 2,662 s each on 32 vCPUs (AMD EPYC, Intel Xeon).", "a search by a learned potential (OrbMol-v2, with a cheap continuum and a closed-shell stand-in for the centre), with single points and forces by B3LYP-D4 in C-PCM water in PySCF (14 atoms): 125 s on 8 vCPUs (Intel Xeon).", "a search by a learned potential (OrbMol-v2, with a cheap continuum), with single points and forces by B3LYP-D4 in C-PCM water in PySCF, 2 runs (14 to 17 atoms): 177 to 221 s each on 16 vCPUs (AMD EPYC).", "a search by a learned potential (OrbMol-v2, with a cheap continuum and a closed-shell stand-in for the centre), with single points and forces by B3LYP-D4 in C-PCM water in PySCF (14 atoms): 152 s on 16 vCPUs (AMD EPYC).", "relaxation by B3LYP-D4 in C-PCM water, in PySCF (2 atoms): 17 s on 4 vCPUs (AMD EPYC)."]}